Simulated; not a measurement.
{"formula": "LaMn3Ga4O12", "space_group": "Im-3", "property": "band gap", "method": {"name": "HSE06, without phonons or spin–orbit coupling", "program": "dft", "known_error": "In our tests on 44 magnetic insulators of 3d metals, HSE06 missed the measured gap, mostly an edge of absorption, by 0.7 eV on average, and was usually too wide."}, "notes": ["Whether the gap is direct is judged in the zone of the magnetic cell, which is twice as large as the crystal's primitive cell and folds its bands.", "Excitations within a partly filled d shell can absorb light far below this gap.", "The remaining notes are on the crystal's structure and ground state.", "r²SCAN+U can choose the wrong magnetic order, or give one to a crystal that really has none."], "structure": {"cell": {"a": 7.416}, "sites": [["La", "2a", 0, 0, 0], ["Mn", "6b", 0, 0.5, 0.5], ["Ga", "8c", 0.25, 0.25, 0.25], ["O", "24g", 0, 0.1767, 0.3096]], "relaxed_in": "r²SCAN+U (U = 1.7 eV on Mn)", "starting_structure": "a calculated one from the Alexandria database"}, "values": {"band_gap_eV": 4.4, "gap_type": "direct", "least_direct_gap_eV": 4.4, "sizes_of_the_largest_moments_within_atomic_spheres_μB": {"Mn": 3.36}}, "ground_state": {"method": "r²SCAN+U", "program": "dft", "energy_above_hull_meV_per_atom": 16, "band_gap_eV": 2.99, "magnetic_order": "antiferromagnetic"}, "run_times": {"this_property": ["HSE06 single point with band energies (40 atoms, 3×3×3 k-mesh, bands at 4 k-points, spin-polarised): 54 s on 32 vCPUs (AMD EPYC)."]}}